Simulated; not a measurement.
{"formula": "YPSe", "space_group": "Pnma", "property": "band gap under pressure", "method": {"name": "r²SCAN, from cells of slightly less and more volume with the shape and atoms relaxed, at 0 K", "program": "dft", "known_error": "In our tests of r²SCAN on nine mostly stiff crystals without moments, the gap's dE/d ln V was on average 1.0 eV from the measured one and its dE/dP 7 meV per GPa, though a soft crystal's error per GPa can be many times that."}, "caution": "The crystal's structure or ground state is in some doubt; see the notes after the results.", "structure": {"cell": {"a": 5.524, "b": 5.467, "c": 17.249}, "sites": [["Y", "4c", 0.0117, 0.25, 0.1417], ["Y", "4c", 0.4856, 0.25, 0.8685], ["P", "8d", 0.1988, 0.5426, 0.9969], ["Se", "4c", 0.0087, 0.25, 0.3164], ["Se", "4c", 0.487, 0.25, 0.6893]], "relaxed_in": "r²SCAN", "starting_structure": "a calculated one from the Alexandria database"}, "values": {"gap_slope_with_pressure_meV_per_GPa": -27.9, "gap_slope_with_log_volume_eV": 2.09, "least_direct_gap_slope_with_log_volume_eV": 1.29, "hydrostatic_bulk_modulus_GPa": 75.1}, "ground_state": {"method": "r²SCAN", "program": "dft", "energy_above_hull_meV_per_atom": 0, "band_gap_eV": 0.51, "magnetic_order": "none"}, "notes_on_the_results": {"notes": ["With 2% less and more volume (steps of 0.02 in ln V), and the shape and atoms relaxed, the pressure changes by +1.57 and −1.43 GPa, which is a bulk modulus of 75.1 GPa. Each 1% of volume changes a by 0.32%, b by 0.30% and c by 0.38%.", "The r²SCAN gap changes by −43 meV when squeezed and by +40 meV when stretched, so dE/d ln V is 2.09 eV and dE/dP is −27.9 meV per GPa.", "The least direct gap changes by −26 meV when squeezed and by +26 meV when stretched, so its dE/d ln V is 1.29 eV and its dE/dP is −17.2 meV per GPa.", "The remaining notes are on the crystal's structure and ground state.", "Learned potentials relaxed some other structures of this formula and put them higher, and DFT didn't calculate them, so one may still be lower.", "At its size, the gap in r²SCAN is typically 20 to 40% too narrow, by our tests, and can be under half the real one."]}, "run_times": {"this_property": ["r²SCAN relaxation in a fixed cell, 6 runs (24 atoms, 100 k-points): from 21 s (1 step) to 46 s (5 steps) on 16 vCPUs (AMD EPYC), summing to 3.4 min.", "r²SCAN single point with band energies, 3 runs (24 atoms, 50 k-points): from 13 s (bands at 29 k-points) to 18 s (bands at 40 k-points) on 16 vCPUs (AMD EPYC), summing to 45 s.", "Together these used 66 vCPU-minutes."]}}